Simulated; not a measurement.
{"formula": "ScSbSe3", "space_group": "P2_1/m", "property": "point defect", "of": {"defect": "Sb vacancy"}, "method": {"name": "r²SCAN+rVV10 supercell at one k-point, searched from several starting structures in PBEsol, corrected for its size, and set against HSE06's band edges", "program": "VASP 6.6.1, with our DFT code for the band edges and the permittivity, and pydefect 0.10.1 for the correction", "known_error": "This sort of defect wasn't checked systematically, but donors' levels deeper than 0.1 eV were 0.4 eV from measured ones on average, and anion vacancies' 0.6 eV; formation energies were 0.5 eV off for Schottky and Frenkel pairs, nearly all in halides, and a like calculation of neutral oxygen vacancies was 0.8 eV off."}, "notes": ["Charges from +1 to −3 were calculated, in a supercell of 50 atoms whose images lie 10.5 Å apart. There, at one mean-value k-point, away from Γ, VASP relaxed 30 defect structures with PBEsol, and then, with r²SCAN+rVV10, the best at each charge that the defect held. A relaxation stops, often at its first step in the second functional, once it is predicted to gain under 4 meV more in the first or 8 meV in the second, and that gain is counted. One that runs out of steps may have up to 50 meV left. The size correction (after Kumagai and Oba) uses a static permittivity of 8 to 26 by axis.", "At a charge of −1 or above, the vacancy's holes can bond the anions around it in many ways. So further starting structures brought those anions together, or moved one towards the empty site. The most promising new structures, if any, were also relaxed in r²SCAN+rVV10, and count where it finds them clearly lower. A still lower one isn't ruled out.", "The remaining notes are on the crystal's structure and ground state.", "Without spin–orbit coupling, a narrow gap in r²SCAN+rVV10 of a compound of Sb, Te, Hg or Tl can be too wide as well as too narrow."], "caution": "Some of these results are doubtful; see the notes after them.", "structure": {"cell": {"a": 7.007, "b": 3.888, "c": 9.657, "beta": 89.94}, "sites": [["Sc", "2e", 0.0688, 0.25, 0.326], ["Sb", "2e", 0.4195, 0.25, 0.7017], ["Se", "2e", 0.0876, 0.25, 0.8323], ["Se", "2e", 0.397, 0.25, 0.1587], ["Se", "2e", 0.7772, 0.25, 0.5095]], "relaxed_in": "r²SCAN+rVV10", "starting_structure": "a calculated one from the Alexandria database"}, "values": {"host_band_gap_eV": 1.13, "stable_charges": [-2, -3], "further_charges_may_be_stable": true, "transition_levels": [{"charges": "-2/-3", "above_valence_band_eV": null, "below_conduction_band_eV": null}], "formation_energy_with_fermi_level_at_valence_band_top_eV": {"-2": null, "-3": 1.27}, "formation_energy_with_fermi_level_in_mid_gap_eV": -0.43, "growth_for_these_energies": {"favours_the_defect": "most", "chemical_potentials_from_elements_at_0_K_eV": {"Sb": -0.71}, "in_equilibrium_with": ["the phases into which the crystal would decompose, in its place", "solid Sb₂Se₃ from the Materials Project", "solid SbSe₂ (structure by analogy)"]}, "opposite_growth": {"chemical_potentials_from_elements_at_0_K_eV": {"Sb": 0.0}, "in_equilibrium_with": ["the phases into which the crystal would decompose, in its place", "elemental Sb"], "adds_to_formation_energy_eV": 0.71}}, "ground_state": {"method": "r²SCAN+rVV10", "program": "our DFT code", "energy_above_hull_meV_per_atom": 27, "magnetic_order": "none"}, "notes_on_the_results": {"notes": ["Aligned by the mean electrostatic potential, HSE06's valence-band top lies 0.10 eV below r²SCAN+rVV10's, and its conduction-band bottom 0.26 eV above r²SCAN+rVV10's, whose gap is 0.78 eV with the supercell's settings. These values leave out spin–orbit coupling, which narrows the ground state's gap by 0.04 eV. Unless it is said below, a deep level stays put while those edges move, so its depth changes by that edge's shift.", "The level (−2/−3) isn't settled: at a charge of −2, no state was found that holds its hole, but with a calculated band mass of 0.59 free-electron masses that would be bound too tightly for a hydrogen-like model. It isn't known whether the defect can turn positive.", "At a charge of −3, its 6 nearest Se (at first 2.64 to 3.14 Å away) move about 0.05 Å outwards.", "These energies put the crystal 27 meV per atom above its competing phases of other formulas, which is within the functional's error, so it is taken as level with them, which narrows the chemical potentials' range or fixes them.", "These further numbers aren't settled. By r²SCAN+rVV10's own states, at +1, 0, −1 and −3, (0/−1) lies 0.24 eV inside the valence band. With a calculated band mass of 0.59 free-electron masses, a hydrogen-like model would bind the hole at a charge of −2 by roughly 0.25 eV, though it doesn't hold for so tight an orbit.", "Whether a charge more positive than −2 is stable isn't known, since that turns on an energy that this method can't give.", "These numbers aren't settled, and are only for information. With the Fermi level at the valence-band top, the formation energy came out at 1.81 eV at a charge of +1, 0.88 eV or less at 0, 0.91 eV or less at −1 and 1.02 eV or less at −2. A bound isn't a run's energy, but that of the next charge with a weakly bound carrier added.", "With the Fermi level less than 0.71 eV below the conduction-band bottom its energy is below zero, so it would form until it had pushed the Fermi level back.", "The size correction reaches 1.6 eV, so the energy at a charge of −3 is less sure."]}, "run_times": {"this_property": ["Our DFT code, r²SCAN single point, 2 runs (10 atoms): 7 s (36 k-points) and 13 s (144 k-points) on 4 vCPUs (AMD EPYC).", "Our DFT code, r²SCAN single point with band energies (10 atoms, 96 k-points, bands at 139 k-points): 12 s on 16 vCPUs (AMD EPYC).", "Our DFT code, r²SCAN single point with band energies, 2 runs (10 atoms): 13 s (72 k-points, bands at 4 k-points) and 18 s (96 k-points, bands at 40 k-points) on 4 vCPUs (AMD EPYC).", "Our DFT code, HSE06 single point with band energies (10 atoms, 72 k-points, bands at 2 k-points): 2.9 min on 16 vCPUs (AMD EPYC).", "Our DFT code, r²SCAN DFPT Γ-point phonons, permittivity and Born charges with their ground state (10 atoms, 96 k-points, further k-points of its own for the field's response): 82 s on 16 vCPUs (AMD EPYC).", "pydefect, finite-size charge corrections, 31 runs: 2 to 4 s each on 4 vCPUs (AMD EPYC), summing to 82 s.", "Its runs, timed or not, include those on the perfect crystal, and any on an element, but not those behind its hull of competing phases."]}}